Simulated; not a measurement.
{"formula": "K2OsBr6", "space_group": "C2/m", "property": "refractive index and optical absorption", "method": {"name": "r²SCAN+rVV10 by independent particles, moved to HSE06's gap, without excitons, local fields, phonons or spin–orbit coupling", "program": "dft", "known_error": "We have no test on magnets, and in our tests on 54 other crystals with direct gaps over 1.2 eV, it missed the refractive index measured below the gap by 3% on average."}, "notes": ["Spin–orbit coupling, which is left out, may change the gap and this spectrum.", "The onsets share the error of HSE06's gap. In our one test on a magnet of a 4d or 5d metal HSE06's gap was about 2 eV wider than the measured one, and in 44 magnetic insulators of 3d metals it missed by 0.7 eV on average.", "The remaining notes are on the crystal's structure and ground state.", "Without a U, the gap in r²SCAN+rVV10 of a compound with moments on an open d shell can be several times too narrow.", "The magnetic orders were compared without spin–orbit coupling, which is strong on Os, and can change which is lowest.", "r²SCAN+rVV10 can choose the wrong magnetic order, or give one to a crystal that really has none."], "caution": "Some of these results are doubtful; see the notes after them.", "structure": {"cell": {"a": 12.057, "b": 7.379, "c": 7.605, "beta": 128.09}, "sites": [["K", "4i", 0.2485, 0, 0.7353], ["Os", "2a", 0, 0, 0], ["Br", "4i", 0.2559, 0, 0.303], ["Br", "8j", 0.03, 0.2386, 0.798]], "relaxed_in": "r²SCAN+rVV10", "starting_structure": "a calculated one from the Open Quantum Materials Database"}, "values": {"refractive_index_at_long_wavelengths": 2.1, "electronic_permittivity": 4.43, "refractive_index_at_589_nm": 2.36, "refractive_index_at_589_nm_by_polarisation": {"along b": 2.27, "at 4° from c": 2.27, "nearly perpendicular to the bc plane": 2.53}, "birefringence_at_long_wavelengths": 0.113, "birefringence_at_589_nm": 0.257, "abbe_number": null, "onset_of_direct_absorption_at_1_per_μm_eV": 2.52, "onset_above_band_gap_eV": 1.1, "onset_of_direct_absorption_at_10_per_μm_eV": 2.56, "direct_absorption_at_589_nm_per_μm": 0.51, "efficiency_of_an_ideal_solar_cell_0.5_μm_thick_by_direct_absorption_percent": 12.0}, "ground_state": {"method": "r²SCAN+rVV10", "program": "dft", "energy_above_hull_meV_per_atom": 0, "magnetic_order": "antiferromagnetic"}, "notes_on_the_results": {"notes": ["Every transition is moved up by 1.09 eV, which makes the least direct gap 1.50 eV, as in HSE06. The band gap in HSE06 is 1.42 eV, and without phonons nothing is absorbed between the two.", "The transition across r²SCAN+rVV10's least direct gap is forbidden or nearly so: its Kane energy 2|p|²/m is under 0.01 eV. No transition at that point up to 3.0 eV higher has a mean Kane energy of 1 eV.", "Direct absorption that is under 1 per μm, but can still matter in a thick piece, begins at the least direct gap of 1.50 eV.", "Some polarisation reaches 1 per μm at 2.14 eV, but from 2.26 to 2.50 eV none does, and only at 2.53 eV do they all. The first polarisation lies perpendicular to the bc plane and the last at 5° from c, 85° apart. In between, the strongest absorption falls back to 0.18 per μm, at 2.48 eV.", "Up to 9 eV, the mean ε₂, smoothed by 0.1 eV, has peaks of 4.6 at 2.6 eV, 3.9 at 3.2 eV, 3.7 at 5.5 eV and 3.0 at 6.8 eV.", "Light of 589 nm lies above the direct gap, so the index there is the real part of a complex one, which we haven't tested and which can change fast with the wavelength. The mean index rises by 1.1161 from 656 to 486 nm, for an Abbe number of 1.2, which doesn't count, since the crystal absorbs at or near those wavelengths.", "Sunlight (AM1.5G) offers 32.1 mA/cm² above the band gap of 1.42 eV, of which a film 500 nm thick on a mirror, with no reflection at its front, absorbs 11.9 by direct transitions. With only the radiative loss of a perfect absorber with that gap, a film's efficiency would be 12.0%. That is as uncertain as the absorption near the edge.", "The shift exceeds the gap that it corrects, so the strength of the absorption near the edge is uncertain. Where that absorption is strong, the index is uncertain too, even at long wavelengths. In a magnet one shift for all transitions is crude, and those within an ion's own shell, which colour many such crystals, are missing. If p, d or f levels of Os form a band edge, spin–orbit coupling mixes them, which can brighten a weak or forbidden transition, though not one that parity forbids, and can shrink the spread between polarisations.", "A weaker band lies below the main absorption, and the onset at 1 per μm may be either's.", "The remaining notes are on the crystal's structure and ground state.", "By the formula's charges, its Os has four 5d electrons, and in an octahedron spin–orbit coupling usually leaves such an ion with no moment (J = 0). So the real crystal may well have no moments on Os, and no order of them. In our tests K₂OsBr₆ and Ba₂YIrO₆ kept their moments even with the coupling, though both are really non-magnetic (Warzanowski et al., doi:10.1103/PhysRevB.108.125120, 2023; and Hammerath et al., arXiv:1707.06027, 2017)."]}, "run_times": {"this_property": ["HSE06 single point with band energies (18 atoms, 18 k-points, bands at 7 k-points, spin-polarised): 84 s on 16 vCPUs (Intel Xeon).", "r²SCAN+rVV10 single point with independent-particle optics (18 atoms, 72 k-points, 36-point k-mesh for the optics, 180 bands, k·p interpolation between the k-points, spin-polarised): 1.7 min on 16 vCPUs (Intel Xeon).", "r²SCAN+rVV10 single point with independent-particle optics (18 atoms, 72 k-points, 1 k-point for the optics, 34 empty bands, spin-polarised): 89 s on 16 vCPUs (Intel Xeon).", "Together these used 73 vCPU-minutes."]}}